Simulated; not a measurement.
{"material": "amorphous Hf₆₆Si₃₄ oxide", "family": "optical oxide films and glasses", "design": {"base": "Hf", "second": "Si", "second_percent": 34, "third": null, "third_percent": 0, "fourth": null, "fourth_percent": 0}, "nominal_atomic_percent": {"Hf": 22.0, "O": 66.67, "Si": 11.33}, "method": "One cell of this glass, which learned potentials quenched from the melt and DFT then relaxed. One cell's values scatter about the glass's. Springs kept the hot anions from pairing. So fast a quench leaves more disorder than a real glass has, and the composition may really crystallise or unmix. VASP then calculated the cells in r²SCAN+rVV10 at one k-point, without spin. A cell counts as relaxed if no force is over 0.15 eV/Å. A learned potential proposes how the ions follow a strain or a field, and directions in which it slides are pinned. That can leave one cell's modulus a fifth too high. The moduli are Voigt's averages, an upper bound. Neighbours are counted within 1.32 times the cation's usual distance to its three nearest anions, and their means are over the cations. The mean bond length averages each kind of bond's median. The formation energy is from the elements' crystals and molecules, whose runs had their own cutoff and k-meshes, with no correction. The electrons' responses are plain r²SCAN's. The spectrum is of independent electrons on a finer mesh, with the empty bands raised by HSE06's shift. Tauc's line is fitted where α is 30,000 to 200,000 per cm, and no gap is given where it ends well below the cells' lowest transitions. The index is at 633 nm, from ε∞ in a finite field, with that spectrum's dispersion.", "check_against_measurements": {"summary": "Against measurements on dense films and bulk glasses of oxides and oxynitrides, this method's mean error, and its root-mean-square error in a change, were: density 1% low and 5% (45 cases); Young's modulus 18% low and 21% (29 cases); index 1% high and 3% (34 cases); dielectric constant κ 3% low and 37% (76 cases); Tauc gap 13% low and 23% (31 cases, and 1 with no value). Over amorphous materials of all sorts, they were 1% high and 2% for 50 bond lengths, and 1% high and 13% for 53 coordination numbers. No formation energy or thermal conductivity was compared.", "properties": {"density": {"bar": "met", "least_change_taken_as_resolved": "12%"}, "Young's modulus": {"bar": "missed, with an error in a change of 21% (23% among films), against a bar of 11% and 64% for predicting no change", "least_change_taken_as_resolved": "26%"}, "refractive index": {"bar": "missed, with an error in a change of 4.1% among films, against a bar of 3.5% and 19% for predicting no change", "least_change_taken_as_resolved": "7%"}, "dielectric constant κ": {"bar": "missed, with an error in a change of 37% (45% among films), against a bar of 15% and 90% for predicting no change", "least_change_taken_as_resolved": "57%"}, "Tauc gap": {"bar": "missed, with an error in a change of 23%, against a bar of 9% and 39% for predicting no change", "least_change_taken_as_resolved": "26%"}, "mean bond length": {"bar": "missed, with an error in a change of 2.7% among films, against a bar of 2% and 22% for predicting no change", "least_change_taken_as_resolved": "4%"}, "mean coordination number": {"bar": "missed, with an error in a change of 13% (15% among films), against a bar of 10% and 69% for predicting no change", "least_change_taken_as_resolved": "17%"}}}, "atoms_in_the_cell": {"Hf": 22, "O": 66, "Si": 11}, "density_g_per_cm3": 6.88, "youngs_modulus_gpa": 100.815, "mean_coordination": 5.273, "mean_bond_length_angstrom": 1.973, "formation_energy_ev_per_atom": -3.44, "static_dielectric_constant": 11.424, "refractive_index": 1.884, "tauc_gap_ev": 5.805, "bulk_modulus_gpa": 79.881, "shear_modulus_gpa": 39.086, "electronic_dielectric_constant": 3.465, "hse06_gap_between_levels_at_gamma_ev": 5.674, "failures": [], "structure_from_the_learned_potential": {"cubic_cell_side_angstrom": 10.884, "positions_angstrom": {"Hf": [[10.151, 9.594, 7.111], [1.633, 7.506, 0.573], [9.256, 2.128, 0.38], [10.27, 4.896, 5.966], [6.761, 1.611, 2.397], [2.569, 6.836, 6.124], [1.585, 2.921, 9.56], [1.394, 3.817, 2.348], [4.273, 9.599, 2.467], [9.108, 9.472, 10.292], [5.872, 8.214, 5.283], [9.458, 1.737, 8.019], [7.356, 8.926, 2.223], [5.092, 5.244, 6.835], [8.91, 4.054, 2.874], [7.549, 6.821, 8.565], [3.373, 1.484, 1.062], [4.986, 4.308, 3.126], [5.756, 9.69, 10.331], [7.356, 3.324, 5.869], [6.371, 2.702, 9.248], [10.765, 6.304, 8.8]], "O": [[1.699, 6.914, 4.393], [6.461, 6.879, 6.896], [10.383, 3.543, 1.329], [3.046, 4.327, 3.283], [4.87, 2.518, 2.161], [7.525, 10.21, 0.405], [4.49, 6.622, 5.389], [1.444, 5.986, 1.944], [2.027, 2.547, 7.651], [9.867, 8.231, 8.63], [0.453, 10.143, 2.848], [4.264, 8.676, 9.442], [9.222, 5.931, 7.426], [7.342, 8.702, 9.232], [6.96, 3.575, 3.115], [10.492, 8.944, 5.261], [8.553, 5.51, 1.646], [0.905, 10.517, 7.524], [10.759, 1.984, 9.623], [9.374, 3.232, 6.711], [6.854, 9.901, 6.055], [10.76, 5.076, 3.679], [8.568, 7.896, 0.754], [6.123, 6.308, 9.859], [7.194, 1.511, 4.824], [3.37, 0.537, 3.025], [2.283, 3.26, 0.651], [7.369, 1.578, 7.282], [1.83, 7.484, 9.405], [6.874, 7.711, 3.731], [2.709, 8.641, 1.698], [0.761, 6.241, 6.903], [8.769, 2.033, 2.42], [5.318, 5.462, 1.563], [8.808, 5.823, 9.869], [10.529, 7.668, 2.96], [9.197, 0.311, 6.239], [5.205, 3.979, 10.243], [5.651, 4.207, 5.193], [6.725, 4.222, 7.661], [0.893, 3.673, 5.638], [4.777, 2.568, 7.876], [9.262, 10.727, 8.733], [2.573, 8.727, 6.641], [9.926, 0.236, 0.655], [1.977, 0.026, 5.206], [1.644, 0.542, 0.852], [3.658, 6.322, 10.615], [5.561, 0.645, 9.218], [3.537, 0.141, 7.451], [0.887, 4.681, 9.22], [5.574, 8.557, 1.193], [3.136, 2.278, 5.21], [4.405, 9.08, 4.343], [10.72, 6.595, 0.102], [3.147, 4.658, 6.414], [0.298, 9.111, 0.347], [3.801, 6.489, 7.942], [6.271, 10.572, 2.82], [3.23, 1.574, 9.796], [1.37, 2.058, 3.285], [8.57, 4.607, 4.826], [8.866, 9.687, 3.269], [7.139, 2.084, 0.443], [4.587, 10.872, 0.717], [8.428, 2.729, 9.388]], "Si": [[2.301, 10.309, 6.684], [5.127, 5.495, 10.851], [9.145, 6.401, 0.471], [3.472, 7.304, 9.269], [0.45, 10.478, 1.255], [4.156, 1.206, 8.484], [2.329, 3.274, 6.233], [7.556, 0.445, 6.026], [10.31, 9.159, 3.667], [0.673, 6.477, 3.29], [2.432, 1.207, 4.192]]}}, "structure_relaxed_by_dft": {"cubic_cell_side_angstrom": 10.85, "positions_angstrom": {"Hf": [[10.099, 9.548, 7.095], [1.634, 7.48, 0.561], [9.225, 2.133, 0.368], [10.232, 4.893, 5.931], [6.727, 1.595, 2.39], [2.572, 6.798, 6.092], [1.593, 2.898, 9.543], [1.382, 3.82, 2.342], [4.259, 9.563, 2.469], [9.092, 9.454, 10.27], [5.856, 8.149, 5.272], [9.466, 1.727, 7.985], [7.333, 8.884, 2.216], [5.07, 5.186, 6.849], [8.867, 4.037, 2.872], [7.537, 6.803, 8.534], [3.384, 1.495, 1.062], [4.965, 4.311, 3.159], [5.748, 9.669, 10.293], [7.345, 3.299, 5.87], [6.367, 2.702, 9.237], [10.741, 6.283, 8.773]], "O": [[1.689, 6.921, 4.371], [6.422, 6.847, 6.885], [10.345, 3.544, 1.324], [3.024, 4.324, 3.298], [4.843, 2.514, 2.2], [7.506, 10.193, 0.424], [4.482, 6.551, 5.355], [1.453, 5.969, 1.936], [1.99, 2.514, 7.619], [9.82, 8.196, 8.623], [0.458, 10.131, 2.842], [4.241, 8.673, 9.402], [9.188, 5.933, 7.387], [7.318, 8.688, 9.208], [6.93, 3.573, 3.09], [10.447, 8.904, 5.244], [8.507, 5.492, 1.644], [0.89, 10.477, 7.508], [10.729, 1.97, 9.608], [9.357, 3.233, 6.693], [6.859, 9.838, 6.039], [10.716, 5.079, 3.665], [8.54, 7.872, 0.745], [6.105, 6.297, 9.84], [7.175, 1.498, 4.796], [3.357, 0.521, 3.012], [2.291, 3.263, 0.654], [7.358, 1.567, 7.256], [1.805, 7.477, 9.352], [6.874, 7.652, 3.724], [2.68, 8.632, 1.692], [0.769, 6.212, 6.887], [8.732, 2.019, 2.406], [5.282, 5.462, 1.58], [8.784, 5.787, 9.833], [10.49, 7.661, 2.923], [9.188, 0.32, 6.209], [5.157, 3.973, 10.22], [5.632, 4.159, 5.202], [6.736, 4.215, 7.661], [0.883, 3.66, 5.586], [4.774, 2.593, 7.831], [9.231, 10.689, 8.696], [2.574, 8.687, 6.639], [9.898, 0.248, 0.656], [1.952, 0.014, 5.186], [1.655, 0.549, 0.827], [3.627, 6.322, 10.58], [5.558, 0.652, 9.167], [3.531, 0.151, 7.41], [0.899, 4.66, 9.196], [5.557, 8.526, 1.184], [3.13, 2.258, 5.188], [4.387, 9.028, 4.342], [10.691, 6.565, 0.109], [3.128, 4.633, 6.407], [0.295, 9.083, 0.34], [3.79, 6.462, 7.917], [6.243, 10.521, 2.826], [3.25, 1.584, 9.759], [1.362, 2.047, 3.255], [8.524, 4.601, 4.818], [8.829, 9.68, 3.259], [7.099, 2.091, 0.429], [4.601, 0.004, 0.72], [8.412, 2.717, 9.344]], "Si": [[2.288, 10.268, 6.665], [5.097, 5.491, 10.831], [9.114, 6.373, 0.47], [3.448, 7.301, 9.224], [0.462, 10.453, 1.244], [4.155, 1.22, 8.433], [2.309, 3.251, 6.205], [7.542, 0.432, 5.999], [10.275, 9.148, 3.651], [0.667, 6.474, 3.269], [2.413, 1.191, 4.169]]}}, "run_times": ["melt and quench on the learned potential PET-MAD-S 1.6 (with VASP's single points, to correct its pressure), 6 runs (99 to 102 atoms): 6,690 to 8,865 s each on 4 vCPUs (AMD EPYC).", "r²SCAN+rVV10 relaxation in VASP, 6 runs (99 to 102 atoms): 327 to 824 s each on 16 vCPUs (AMD EPYC, Intel Xeon).", "r²SCAN response to a field in VASP, 4 runs (99 to 102 atoms): 761 to 1,850 s each on 16 vCPUs (AMD EPYC, Intel Xeon).", "r²SCAN+rVV10 force constants in VASP, 4 runs (99 to 102 atoms): 438 to 1,171 s each on 16 vCPUs (AMD EPYC, Intel Xeon).", "r²SCAN+rVV10 elastic constants in VASP, 5 runs (99 to 102 atoms): 766 to 1,408 s each on 16 vCPUs (AMD EPYC, Intel Xeon).", "HSE06 levels in VASP, 4 runs (99 to 102 atoms): 138 to 237 s each on 16 vCPUs (AMD EPYC, Intel Xeon).", "r²SCAN optical spectrum in VASP, 4 runs (99 to 102 atoms): 453 to 744 s each on 16 vCPUs (AMD EPYC, Intel Xeon).", "r²SCAN+rVV10 elastic constants in VASP, with no result: 1,277 s on 16 vCPUs (AMD EPYC)."]}